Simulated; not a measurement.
{"material": "amorphous La₉₃Ti₇ oxide", "family": "amorphous high-κ oxides", "design": {"base": "La", "second": "Ti", "second_percent": 7, "third": null, "third_percent": 0, "fourth": null, "fourth_percent": 0, "nitrogen": 0}, "nominal_atomic_percent": {"La": 36.69, "O": 60.55, "Ti": 2.76}, "method": "One cell of this glass, which learned potentials quenched from the melt and DFT then relaxed. One cell's values scatter about the glass's. Springs kept the hot anions from pairing. So fast a quench leaves more disorder than a real glass has, and the composition may really crystallise or unmix. VASP then calculated the cells in r²SCAN+rVV10 at one k-point, without spin. A cell counts as relaxed if no force is over 0.15 eV/Å. A learned potential proposes how the ions follow a strain or a field, and directions in which it slides are pinned. That can leave one cell's modulus a fifth too high. The moduli are Voigt's averages, an upper bound. Neighbours are counted within 1.32 times the cation's usual distance to its three nearest anions, and their means are over the cations. The mean bond length averages each kind of bond's median. The formation energy is from the elements' crystals and molecules, whose runs had their own cutoff and k-meshes, with no correction. The electrons' responses are plain r²SCAN's. The spectrum is of independent electrons on a finer mesh, with the empty bands raised by HSE06's shift. Tauc's line is fitted where α is 30,000 to 200,000 per cm, and no gap is given where it ends well below the cells' lowest transitions. The index is at 633 nm, from ε∞ in a finite field, with that spectrum's dispersion.", "check_against_measurements": {"summary": "Against measurements on dense films and bulk glasses of oxides and oxynitrides, this method's mean error, and its root-mean-square error in a change, were: density 1% low and 5% (45 cases); Young's modulus 18% low and 21% (29 cases); index 1% high and 3% (34 cases); dielectric constant κ 3% low and 37% (76 cases); Tauc gap 13% low and 23% (31 cases, and 1 with no value). Over amorphous materials of all sorts, they were 1% high and 2% for 50 bond lengths, and 1% high and 13% for 53 coordination numbers. No formation energy or thermal conductivity was compared.", "properties": {"density": {"bar": "met", "least_change_taken_as_resolved": "12%"}, "Young's modulus": {"bar": "missed, with an error in a change of 21% (23% among films), against a bar of 11% and 64% for predicting no change", "least_change_taken_as_resolved": "26%"}, "refractive index": {"bar": "missed, with an error in a change of 4.1% among films, against a bar of 3.5% and 19% for predicting no change", "least_change_taken_as_resolved": "7%"}, "dielectric constant κ": {"bar": "missed, with an error in a change of 37% (45% among films), against a bar of 15% and 90% for predicting no change", "least_change_taken_as_resolved": "57%"}, "Tauc gap": {"bar": "missed, with an error in a change of 23%, against a bar of 9% and 39% for predicting no change", "least_change_taken_as_resolved": "26%"}, "mean bond length": {"bar": "missed, with an error in a change of 2.7% among films, against a bar of 2% and 22% for predicting no change", "least_change_taken_as_resolved": "4%"}, "mean coordination number": {"bar": "missed, with an error in a change of 13% (15% among films), against a bar of 10% and 69% for predicting no change", "least_change_taken_as_resolved": "17%"}}}, "known_limit": "In the comparison with measurements, five of nine films with much La or Zr had a calculated κ of 1.6 to 1.8 times the measured one, though two of LaLuO₃ had a third too little. So a rise in κ that comes from adding either may not be real.", "atoms_in_the_cell": {"La": 36, "O": 60, "Ti": 3}, "density_g_per_cm3": 5.941, "youngs_modulus_gpa": 77.242, "mean_coordination": 6.154, "mean_bond_length_angstrom": 2.412, "formation_energy_ev_per_atom": -3.637, "static_dielectric_constant": 24.611, "refractive_index": 2.069, "tauc_gap_ev": 4.662, "bulk_modulus_gpa": 70.933, "shear_modulus_gpa": 29.291, "electronic_dielectric_constant": 4.137, "hse06_gap_between_levels_at_gamma_ev": 4.614, "failures": [], "structure_from_the_learned_potential": {"cubic_cell_side_angstrom": 11.973, "positions_angstrom": {"La": [[4.118, 7.522, 9.025], [9.006, 1.614, 8.063], [11.958, 1.841, 3.95], [3.829, 8.083, 2.168], [5.397, 7.08, 5.433], [10.615, 5.098, 9.358], [7.108, 6.035, 2.253], [9.003, 0.0, 11.376], [7.657, 6.208, 8.283], [1.775, 7.837, 5.272], [2.654, 1.828, 6.527], [9.682, 7.705, 5.821], [11.574, 10.281, 2.169], [6.168, 0.256, 5.77], [11.457, 10.888, 5.815], [11.839, 8.325, 8.693], [0.405, 1.577, 9.801], [0.011, 4.518, 6.299], [5.374, 3.716, 7.922], [10.601, 3.684, 1.015], [8.054, 9.637, 8.302], [6.059, 9.283, 11.34], [10.824, 6.798, 2.726], [5.585, 0.69, 9.626], [8.599, 3.887, 5.255], [3.282, 11.392, 3.902], [1.537, 7.027, 11.772], [3.954, 4.09, 11.804], [2.626, 10.44, 11.401], [8.576, 0.932, 2.974], [7.618, 3.485, 11.366], [1.995, 4.813, 2.956], [7.953, 9.342, 2.812], [9.216, 7.588, 11.431], [2.933, 10.435, 7.706], [5.328, 3.025, 3.353]], "O": [[7.289, 7.994, 0.852], [1.872, 0.444, 8.353], [8.426, 5.443, 10.357], [0.934, 9.388, 6.875], [0.356, 5.57, 1.467], [1.446, 0.197, 5.302], [10.062, 9.652, 7.132], [2.449, 9.275, 3.654], [9.23, 11.059, 1.601], [2.965, 4.044, 7.645], [9.217, 5.596, 1.278], [6.428, 8.002, 9.442], [4.48, 10.519, 1.525], [9.816, 5.553, 6.731], [4.819, 1.488, 7.599], [10.371, 0.357, 9.385], [4.481, 10.538, 9.653], [3.631, 8.119, 6.833], [6.061, 4.169, 1.156], [2.077, 3.342, 10.43], [5.491, 3.237, 10.18], [1.853, 8.976, 9.698], [4.227, 1.59, 4.765], [10.448, 3.255, 10.657], [0.769, 6.073, 8.175], [3.369, 6.502, 4.081], [5.985, 1.014, 2.361], [11.443, 6.823, 10.687], [7.763, 1.564, 10.045], [1.66, 0.343, 2.449], [1.497, 3.336, 4.932], [10.74, 11.908, 3.795], [7.515, 7.94, 6.561], [2.948, 5.776, 10.071], [8.724, 7.224, 3.761], [7.707, 3.677, 7.564], [4.271, 10.908, 5.912], [7.34, 11.886, 7.819], [9.519, 7.595, 8.855], [6.472, 11.677, 11.76], [0.625, 2.667, 1.744], [0.285, 6.101, 4.552], [8.832, 1.993, 0.826], [6.482, 4.988, 4.344], [0.345, 3.53, 8.44], [1.385, 9.123, 0.867], [1.138, 0.538, 11.792], [7.561, 11.064, 4.227], [5.405, 5.994, 7.625], [10.453, 2.534, 6.176], [3.83, 0.914, 0.093], [8.415, 9.8, 10.597], [3.248, 2.929, 1.823], [5.872, 7.989, 3.295], [11.266, 9.025, 4.242], [9.985, 3.096, 3.336], [3.936, 8.318, 11.611], [7.235, 2.127, 4.688], [10.319, 8.522, 1.364], [3.172, 5.917, 1.203]], "Ti": [[1.929, 4.555, 9.001], [1.967, 1.531, 1.171], [5.206, 0.137, 1.012]]}}, "structure_relaxed_by_dft": {"cubic_cell_side_angstrom": 11.949, "positions_angstrom": {"La": [[4.066, 7.47, 9.022], [8.998, 1.628, 8.081], [0.043, 1.827, 3.87], [3.791, 8.095, 2.146], [5.366, 7.135, 5.434], [10.551, 5.058, 9.289], [7.056, 6.039, 2.267], [8.996, 11.946, 11.395], [7.6, 6.238, 8.292], [1.729, 7.894, 5.228], [2.615, 1.83, 6.542], [9.654, 7.737, 5.841], [11.702, 10.181, 2.292], [6.171, 0.247, 5.755], [11.459, 10.993, 5.93], [11.851, 8.282, 8.674], [0.369, 1.547, 9.768], [0.028, 4.502, 6.265], [5.383, 3.683, 7.77], [10.567, 3.697, 0.987], [8.059, 9.662, 8.313], [6.048, 9.255, 11.326], [10.764, 6.727, 2.767], [5.536, 0.744, 9.67], [8.606, 3.907, 5.231], [3.32, 11.436, 3.846], [1.511, 6.975, 11.766], [3.95, 4.075, 11.762], [2.631, 10.412, 11.361], [8.606, 0.914, 3.005], [7.605, 3.491, 11.331], [2.014, 4.827, 2.966], [7.98, 9.33, 2.816], [9.222, 7.571, 11.436], [2.976, 10.435, 7.662], [5.322, 3.014, 3.36]], "O": [[7.28, 7.967, 0.859], [1.704, 0.386, 8.238], [8.413, 5.452, 10.359], [0.934, 9.413, 6.886], [0.357, 5.557, 1.495], [1.483, 0.213, 5.23], [10.02, 9.686, 7.104], [2.344, 9.353, 3.588], [9.218, 11.04, 1.631], [2.971, 4.02, 7.653], [9.163, 5.583, 1.286], [6.39, 7.982, 9.424], [4.408, 10.496, 1.429], [9.828, 5.548, 6.661], [4.747, 1.425, 7.63], [10.334, 0.288, 9.359], [4.456, 10.54, 9.644], [3.594, 8.121, 6.828], [6.04, 4.139, 1.154], [2.037, 3.308, 10.433], [5.49, 3.33, 10.073], [1.858, 8.922, 9.683], [4.219, 1.643, 4.821], [10.379, 3.189, 10.582], [0.756, 6.057, 8.128], [3.336, 6.569, 4.063], [5.855, 0.896, 2.491], [11.404, 6.708, 10.663], [7.723, 1.543, 10.063], [1.671, 0.339, 2.375], [1.502, 3.32, 4.911], [10.759, 11.877, 3.841], [7.477, 7.967, 6.566], [2.896, 5.744, 10.078], [8.67, 7.17, 3.79], [7.729, 3.706, 7.564], [4.305, 10.831, 5.825], [7.339, 11.883, 7.781], [9.519, 7.59, 8.811], [6.498, 11.641, 11.793], [0.6, 2.641, 1.641], [0.343, 6.063, 4.522], [8.801, 1.996, 0.871], [6.403, 4.981, 4.38], [0.356, 3.491, 8.404], [1.421, 9.07, 0.862], [1.202, 0.495, 11.692], [7.588, 11.041, 4.231], [5.374, 5.973, 7.601], [10.425, 2.482, 6.176], [3.926, 0.974, 11.943], [8.407, 9.766, 10.615], [3.237, 2.892, 1.814], [5.834, 8.024, 3.279], [11.275, 8.967, 4.298], [10.032, 3.17, 3.331], [3.951, 8.249, 11.558], [7.24, 2.133, 4.685], [10.364, 8.48, 1.409], [3.189, 5.893, 1.209]], "Ti": [[1.908, 4.511, 8.997], [1.967, 1.544, 1.096], [5.197, 0.136, 1.013]]}}, "run_times": ["melt and quench on the learned potential PET-MAD-S 1.6 (with VASP's single points, to correct its pressure), 6 runs (99 to 101 atoms): 8,314 to 14,111 s each on 4 vCPUs (AMD EPYC).", "r²SCAN+rVV10 relaxation in VASP, 6 runs (99 to 101 atoms): 585 to 9,013 s each on 16 vCPUs (AMD EPYC, Intel Xeon).", "r²SCAN response to a field in VASP, 4 runs (99 to 101 atoms): 2,275 to 4,674 s each on 16 vCPUs (AMD EPYC, Intel Xeon).", "r²SCAN+rVV10 force constants in VASP, 4 runs (99 to 101 atoms): 1,679 to 2,341 s each on 16 vCPUs (AMD EPYC).", "r²SCAN+rVV10 elastic constants in VASP, 6 runs (99 to 101 atoms): 2,365 to 4,185 s each on 16 vCPUs (AMD EPYC).", "HSE06 levels in VASP, 4 runs (99 to 101 atoms): 507 to 935 s each on 16 vCPUs (AMD EPYC).", "r²SCAN optical spectrum in VASP, 4 runs (99 to 101 atoms): 2,121 to 4,145 s each on 16 vCPUs (AMD EPYC, Intel Xeon)."]}